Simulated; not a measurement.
{"formula": "BaScBi", "space_group": "I4/mmm", "property": "orbital make-up of the electronic states", "method": {"name": "r²SCAN+rVV10, with Löwdin's projections of the states", "program": "our DFT code", "known_error": "In our tests on 61 crystals, our DFT code and VASP agreed within 0.05 eV on a centre and 1 point on a share nine times in ten, but another choice of orbitals often changes a share by 10 to 60% of itself, and typically moves a centre by 0.1 eV, or by 0.3 for an early metal's d and 0.7 for a metal's p."}, "notes": ["Our DFT code projects the states on free atoms' orbitals, made orthogonal by Löwdin's method, and our own script averages over energy, so counts and shares are approximate.", "A shell's centre is the mean energy of the middle 80% of its filled states, over all its element's atoms, and its marks are the means around their 10% and 90% points. Its count includes its share of the bonds, so a formally empty shell has one too.", "Energies are from the Fermi level, and states are counted down to −17 eV. A shell may have gaps between its marks, so its centre is a mean and needn't be a level. Weight in a distant band can pull a mark far out, and the centre too.", "Densities of states are of both spins, and are converged to about 5%, except beside narrow peaks and in dips. Those at the Fermi level are averaged over about 0.1 eV, so beside a steep edge they take in its tail.", "The rest of the states lies in shells that aren't named, such as most elements' outer s, or in no orbital, as between the atoms. Most metals' empty p shells aren't projected on, so their neighbours' counts and shares take in part of that weight.", "The empty d shell of Ba is projected on for the shares, and not for the counts.", "The d shells of Ba and Sc are wide enough to take in part of the neighbours' states, so their weight in the filled states and at the Fermi level can be too high.", "These states are calculated without spin–orbit coupling, which would split Ba 5p and Bi 6p.", "The remaining notes are on the crystal's structure and ground state.", "r²SCAN+rVV10 can give a metal moments that are too large, or that the real one lacks, and can choose the wrong order."], "values": {"filled_shells": {"Ba 5p": {"electrons_per_atom": 6.0, "centre_eV": -14.45, "lower_mark_eV": -14.7, "upper_mark_eV": -14.1}, "Sc 3d": {"electrons_per_atom": 1.8, "centre_eV": -1.34, "lower_mark_eV": -4.4, "upper_mark_eV": -0.2}, "Bi 6s": {"electrons_per_atom": 1.8, "centre_eV": -11.12, "lower_mark_eV": -11.8, "upper_mark_eV": -10.4}, "Bi 6p": {"electrons_per_atom": 4.5, "centre_eV": -2.71, "lower_mark_eV": -3.9, "upper_mark_eV": -1.8}}, "states_at_the_fermi_level_per_eV_per_atom": 0.62, "mean_states_per_eV_per_atom_in_ranges_from_the_fermi_level": {"−1.5 to 0 eV": 0.44, "−0.3 to 0 eV": 0.52, "0 to 0.3 eV": 1.14, "0 to 1.5 eV": 1.1}, "shares_at_the_fermi_level_percent": {"Sc 3d": 47, "Ba 5d": 44, "Bi 6p": 3, "the rest": 6}, "states_at_the_fermi_level_per_eV_per_atom_of_its_element": {"Ba 5d": 0.82, "Sc 3d": 0.87, "Bi 6s": 0.009, "Bi 6p": 0.056}}, "structure": {"cell": {"a": 4.798, "c": 17.804}, "sites": [["Ba", "4e", 0, 0, 0.1732], ["Sc", "4c", 0, 0.5, 0], ["Bi", "4e", 0, 0, 0.3848]], "relaxed_in": "r²SCAN+rVV10", "starting_structure": "a calculated one from the Alexandria database"}, "ground_state": {"method": "r²SCAN+rVV10", "program": "our DFT code", "energy_above_hull_meV_per_atom": 53, "magnetic_order": "ferromagnetic"}, "notes_on_the_results": {"notes": ["Within 1.5 eV of the Fermi level the density of states, per eV and atom and averaged over about 0.1 eV, is highest (1.52) at +0.25 eV. Within 1.5 eV of the Fermi level it is lowest (0.032) at −1.45 eV."]}, "run_times": {"this_property": ["Our DFT code, r²SCAN+rVV10 single point with density of states, 2 runs (6 atoms, 8×8×8 k-mesh, 14×14×14 k-mesh for the density of states, spin-polarised): 42 s each on 16 vCPUs (AMD EPYC).", "Of these, the runs added for the analysis of the shells (methods run: r²SCAN+rVV10) used 11 vCPU-minutes.", "Of these, the runs added for the analysis of the Fermi level (methods run: r²SCAN+rVV10) used 11 vCPU-minutes.", "A calculation may also rest on runs that weren't added for it."]}}